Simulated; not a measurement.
{"series": "Binding of C₂O₄²⁻, to give M(III) with 3 × oxalate, at a net charge of −3", "what_changes": "the element M", "about": "These values are gathered from the members' own records, and the series may have further members that aren't given here. A pair of members is compared in the methods that have both. The methods disagree on it if two put it in opposite orders, each by more than any stated margin, and it's otherwise too close to tell if one is within that margin. Signs are counted likewise. A percentage is null where the mean size is within the margin. Agreement between methods doesn't show that they're right.", "quantities": [{"quantity": "log₁₀ K of binding, with 12 outer waters", "methods_and_checks": ["Single points in def2-TZVPD and SMD water, with any CCSD(T) in a local approximation (DLPNO) and near its basis limit, on B3LYP-D4's structures and vibrations of the lowest forms that a learned potential proposed, at 25 °C. Any CCSD(T) has ωB97M-V's outer waters. All methods share their arrangements, which scatter by about 6 kJ/mol a solute, so small differences between members may be chance. Against 553 binding constants that were measured, or follow from measured constants, ωB97M-V's values with 12 outer waters were 2.5 powers of ten off on average (50% of their mean size), with a mean error of +1.8. The other methods' average misses were: PBE0-D3(BJ) 3.3, r²SCAN-D4 2.9, CCSD(T) 2.5 (on 131). Between like-charged cases that differ only in the ion or the ligand, the 2741 changes were off by 67% of their measured mean size, and 92% of the 1754 of a power of ten or more had the right sign. Within one oxidation state, the 2708 changes were off by 67% of their measured mean size, and 92% of the 1736 of a power of ten or more had the right sign. The check of ωB97M-V, whose marks were 2 powers of ten, 50% and 85%, was missed."], "members": [{"member": "Al", "note": "[Al(C₂O₄)₂(H₂O)₂]⁻ + C₂O₄²⁻ ⇌ [Al(C₂O₄)₃]³⁻ + 2 H₂O.", "ωB97M-V": 3.5, "PBE0-D3(BJ)": 3.3, "r²SCAN-D4": 1.5}, {"member": "Fe", "note": "[Fe(C₂O₄)₂(H₂O)₂]⁻ + C₂O₄²⁻ ⇌ [Fe(C₂O₄)₃]³⁻ + 2 H₂O.", "ωB97M-V": 4.7, "PBE0-D3(BJ)": 4.1, "r²SCAN-D4": 2.9}, {"member": "Ga", "note": "[Ga(C₂O₄)₂(H₂O)₂]⁻ + C₂O₄²⁻ ⇌ [Ga(C₂O₄)₃]³⁻ + 2 H₂O.", "ωB97M-V": 4.7, "PBE0-D3(BJ)": 3.7, "r²SCAN-D4": 2.3}, {"member": "Ru", "note": "[Ru(C₂O₄)₂(H₂O)₂]⁻ + C₂O₄²⁻ ⇌ [Ru(C₂O₄)₃]³⁻ + 2 H₂O.", "ωB97M-V": 1.2, "PBE0-D3(BJ)": 1.7, "r²SCAN-D4": 0.7}, {"member": "In", "note": "[In(C₂O₄)₂(H₂O)₂]⁻ + C₂O₄²⁻ ⇌ [In(C₂O₄)₃]³⁻ + 2 H₂O.", "ωB97M-V": 2.5, "PBE0-D3(BJ)": 1.9, "r²SCAN-D4": 0.9}, {"member": "Ce", "note": "[Ce(C₂O₄)₂(H₂O)₄]⁻ + C₂O₄²⁻ ⇌ [Ce(C₂O₄)₃(H₂O)₂]³⁻ + 2 H₂O.", "ωB97M-V": 4.0, "PBE0-D3(BJ)": 4.8, "r²SCAN-D4": 4.2}], "agreement": {"margin": 0.5, "all methods": {"on_each_member's_sign": {"agree": 6, "disagree": 0}, "on_each_pair's_order": {"agree": 9, "disagree": 2, "too_close_to_tell": 4}}, "PBE0-D3(BJ) against ωB97M-V": {"on_each_member's_sign": {"agree": 6, "disagree": 0}, "on_each_pair's_order": {"agree": 9, "disagree": 2, "too_close_to_tell": 4}, "mean_difference": -0.183, "mean_absolute_difference_as_percent_of_the_mean_size": 18.0, "mean_absolute_difference_in_changes_between_members_as_percent_of_their_mean_size": 51.6}, "r²SCAN-D4 against ωB97M-V": {"on_each_member's_sign": {"agree": 6, "disagree": 0}, "on_each_pair's_order": {"agree": 10, "disagree": 2, "too_close_to_tell": 3}, "mean_difference": -1.35, "mean_absolute_difference_as_percent_of_the_mean_size": 41.3, "mean_absolute_difference_in_changes_between_members_as_percent_of_their_mean_size": 72.0}}}, {"quantity": "log₁₀ K of binding, with no outer waters", "methods_and_checks": ["Single points in def2-TZVPD and SMD water, with any CCSD(T) in a local approximation (DLPNO) and near its basis limit, on B3LYP-D4's structures and vibrations of the lowest forms that a learned potential proposed, at 25 °C. Each species' form was chosen by ωB97M-V, allowing for outer waters, and so needn't be its lowest without them, or in another method. Against 553 binding constants that were measured, or follow from measured constants, ωB97M-V's values with no outer waters were 9.3 powers of ten off on average (185% of their mean size), with a mean error of +9.3. The other methods' average misses were: PBE0-D3(BJ) 10.0, r²SCAN-D4 10.1, LC-ωPBE-D3(BJ) 10.4, CCSD(T) 9.1 (on 188). Between like-charged cases that differ only in the ion or the ligand, the 2741 changes were off by 121% of their measured mean size, and 93% of the 1754 of a power of ten or more had the right sign. Within one oxidation state, the 2708 changes were off by 120% of their measured mean size, and 93% of the 1736 of a power of ten or more had the right sign. The check of ωB97M-V, whose marks were 2 powers of ten, 50% and 85%, was missed."], "members": [{"member": "Al", "note": "[Al(C₂O₄)₂(H₂O)₂]⁻ + C₂O₄²⁻ ⇌ [Al(C₂O₄)₃]³⁻ + 2 H₂O.", "ωB97M-V": 15.5, "PBE0-D3(BJ)": 14.9, "r²SCAN-D4": 14.9, "LC-ωPBE-D3(BJ)": 15.7}, {"member": "Fe", "note": "[Fe(C₂O₄)₂(H₂O)₂]⁻ + C₂O₄²⁻ ⇌ [Fe(C₂O₄)₃]³⁻ + 2 H₂O.", "ωB97M-V": 14.9, "PBE0-D3(BJ)": 14.5, "r²SCAN-D4": 14.7, "LC-ωPBE-D3(BJ)": 15.0}, {"member": "Ga", "note": "[Ga(C₂O₄)₂(H₂O)₂]⁻ + C₂O₄²⁻ ⇌ [Ga(C₂O₄)₃]³⁻ + 2 H₂O.", "ωB97M-V": 15.4, "PBE0-D3(BJ)": 14.8, "r²SCAN-D4": 14.9, "LC-ωPBE-D3(BJ)": 15.6}, {"member": "Ru", "note": "[Ru(C₂O₄)₂(H₂O)₂]⁻ + C₂O₄²⁻ ⇌ [Ru(C₂O₄)₃]³⁻ + 2 H₂O.", "ωB97M-V": 13.7, "PBE0-D3(BJ)": 13.8, "r²SCAN-D4": 14.9, "LC-ωPBE-D3(BJ)": 13.8}, {"member": "In", "note": "[In(C₂O₄)₂(H₂O)₂]⁻ + C₂O₄²⁻ ⇌ [In(C₂O₄)₃]³⁻ + 2 H₂O.", "ωB97M-V": 13.4, "PBE0-D3(BJ)": 12.8, "r²SCAN-D4": 13.0, "LC-ωPBE-D3(BJ)": 13.5}, {"member": "Ce", "note": "[Ce(C₂O₄)₂(H₂O)₄]⁻ + C₂O₄²⁻ ⇌ [Ce(C₂O₄)₃(H₂O)₂]³⁻ + 2 H₂O.", "ωB97M-V": 8.3, "PBE0-D3(BJ)": 7.7, "r²SCAN-D4": 7.9, "LC-ωPBE-D3(BJ)": 8.2}], "agreement": {"margin": 0.5, "all methods": {"on_each_member's_sign": {"agree": 6, "disagree": 0}, "on_each_pair's_order": {"agree": 8, "disagree": 0, "too_close_to_tell": 7}}, "PBE0-D3(BJ) against ωB97M-V": {"on_each_member's_sign": {"agree": 6, "disagree": 0}, "on_each_pair's_order": {"agree": 11, "disagree": 0, "too_close_to_tell": 4}, "mean_difference": -0.45, "mean_absolute_difference_as_percent_of_the_mean_size": 3.6, "mean_absolute_difference_in_changes_between_members_as_percent_of_their_mean_size": 9.5}, "r²SCAN-D4 against ωB97M-V": {"on_each_member's_sign": {"agree": 6, "disagree": 0}, "on_each_pair's_order": {"agree": 8, "disagree": 0, "too_close_to_tell": 7}, "mean_difference": -0.15, "mean_absolute_difference_as_percent_of_the_mean_size": 4.1, "mean_absolute_difference_in_changes_between_members_as_percent_of_their_mean_size": 22.9}, "LC-ωPBE-D3(BJ) against ωB97M-V": {"on_each_member's_sign": {"agree": 6, "disagree": 0}, "on_each_pair's_order": {"agree": 12, "disagree": 0, "too_close_to_tell": 3}, "mean_difference": 0.1, "mean_absolute_difference_as_percent_of_the_mean_size": 1.0, "mean_absolute_difference_in_changes_between_members_as_percent_of_their_mean_size": 4.2}}}, {"quantity": "the product's shortest bond from the centre to that ligand, in Å", "methods_and_checks": ["B3LYP-D4 in C-PCM water, with no outer waters. Each species' form was chosen by ωB97M-V, allowing for outer waters, and so needn't be its lowest without them, or in another method."], "members": [{"member": "Al", "note": "In [Al(C₂O₄)₃]³⁻.", "B3LYP-D4": 1.905}, {"member": "Fe", "note": "In [Fe(C₂O₄)₃]³⁻.", "B3LYP-D4": 2.034}, {"member": "Ga", "note": "In [Ga(C₂O₄)₃]³⁻.", "B3LYP-D4": 1.991}, {"member": "Ru", "note": "In [Ru(C₂O₄)₃]³⁻.", "B3LYP-D4": 2.048}, {"member": "In", "note": "In [In(C₂O₄)₃]³⁻.", "B3LYP-D4": 2.182}, {"member": "Ce", "note": "In [Ce(C₂O₄)₃(H₂O)₂]³⁻.", "B3LYP-D4": 2.475}]}]}